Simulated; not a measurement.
{"formula": "Ba2Pd4ZnIn3", "space_group": "P-4m2", "property": "electric field gradients and quadrupole couplings", "method": {"name": "r²SCAN", "program": "our DFT code", "known_error": "In our tests on 74 crystals, 83 quadrupole couplings of various elements lay typically 10% from the measured ones, and within 25% four times in five, though small ones can be far off."}, "notes": ["The gradients are for atoms at rest. Vzz is the tensor's principal value of largest size. A coupling is the size of eQVzz/h, for the isotope's tabulated quadrupole moment Q (Stone, IAEA, INDC(NDS)-0833, 2021). A site's number counts its element's sites in the structure's order.", "Spin–orbit coupling is left out, which can move the gradients at and beside In. In our tests it moved some heavy elements' by next to nothing, and Bi's in Bi₂Se₃ by over half."], "caution": "Some of these results are doubtful; see the notes after them.", "structure": {"cell": {"a": 4.798, "c": 10.417}, "sites": [["Ba", "2g", 0, 0.5, 0.2449], ["Pd", "1a", 0, 0, 0], ["Pd", "1b", 0.5, 0.5, 0], ["Pd", "2g", 0, 0.5, 0.6159], ["Zn", "1c", 0.5, 0.5, 0.5], ["In", "1d", 0, 0, 0.5], ["In", "2g", 0, 0.5, 0.8789]], "relaxed_in": "r²SCAN", "starting_structure": "a calculated one from the Alexandria database"}, "values": {"sites": {"Ba": {"Vzz_1e21_V_per_m2": 2.28, "asymmetry": 0.79, "isotope": "137Ba", "quadrupole_coupling_size_MHz": 13.0, "highest_NQR_line_MHz": 7.14}, "Pd1": {"Vzz_1e21_V_per_m2": 7.45, "asymmetry": 0.0, "isotope": "105Pd", "quadrupole_coupling_size_MHz": 119, "highest_NQR_line_MHz": 35.7}, "Pd2": {"Vzz_1e21_V_per_m2": 8.11, "asymmetry": 0.0, "isotope": "105Pd", "quadrupole_coupling_size_MHz": 129, "highest_NQR_line_MHz": 38.8}, "Pd3": {"Vzz_1e21_V_per_m2": -3.49, "asymmetry": 0.38, "isotope": "105Pd", "quadrupole_coupling_size_MHz": 55.7, "highest_NQR_line_MHz": 16.3}, "Zn": {"Vzz_1e21_V_per_m2": 4.24, "asymmetry": 0.0, "isotope": "67Zn", "quadrupole_coupling_size_MHz": 12.5, "highest_NQR_line_MHz": 3.75}, "In1": {"Vzz_1e21_V_per_m2": 5.23, "asymmetry": 0.0, "Vzz_axis": "along c", "isotope": "115In", "quadrupole_coupling_size_MHz": 97.6, "highest_NQR_line_MHz": 16.3}, "In2": {"Vzz_1e21_V_per_m2": -3.95, "asymmetry": 0.16, "Vzz_axis": "along c (towards a neighbouring Pd)", "isotope": "115In", "quadrupole_coupling_size_MHz": 73.8, "highest_NQR_line_MHz": 12.3}}}, "ground_state": {"method": "r²SCAN", "program": "our DFT code", "energy_above_hull_meV_per_atom": 50, "magnetic_order": "none"}, "notes_on_the_results": {"notes": ["By Löwdin's projections, In1's p orbital along the axis of Vzz holds 0.64 electrons, and the two across it 0.77 each on average; In2's p orbital along the axis of Vzz holds 0.73 electrons, and the two across it 0.66 each on average. These counts move charge from anions to cations, so they compare only between sites with like neighbours, and to about 0.03 electron. In our tests an imbalance of under 0.2 electron followed the gradient poorly.", "The gradient at Pd1, Pd2 and Pd3 is what is left of large parts that cancel. In our repeats of gradients over 0.3 × 10²¹ V/m² that passed our other checks, our DFT code's and VASP's sizes differed by over a quarter at 3 of 36 sites of Pd and 12 of 55 of Pt.", "At Ba, Pd1, Pd2, Pd3 and Zn, a coarser mesh of k-points may change the gradient by up to a quarter, or by 0.04 × 10²¹ V/m² where it is small."]}, "run_times": {"this_property": ["Our DFT code, r²SCAN single point with electric field gradients (10 atoms, 1,620 k-points): 28 s on 16 vCPUs (AMD EPYC).", "Our DFT code, r²SCAN single point with electric field gradients (10 atoms, 768 k-points): 60 s on 4 vCPUs (AMD EPYC).", "Our DFT code, r²SCAN single point (10 atoms, 384 k-points): 48 s on 4 vCPUs (AMD EPYC).", "Together these used 15 vCPU-minutes."]}}